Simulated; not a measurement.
{"material": "A free film of monoclinic (P2₁/c) HfO2 with (011) faces, 5 layers of cations thick, at its crystal's own lattice, bare", "series": ["A free film of monoclinic (P2₁/c) HfO2 with (011) faces, at its crystal's own lattice, bare. What changes is the thickness.", "A free film of a compound in the phase monoclinic (P2₁/c) with (011) faces, 5 layers of cations thick, at its crystal's own lattice, bare. What changes is the compound.", "A free film of HfO2 with faces that come from the fluorite cube's {110}, 5 layers of cations thick, at its crystal's own lattice, bare. What changes is the phase and its face."], "method": "Plane-wave PAW DFT in VASP 6.6.1, with static nuclei and a 600 eV cutoff, on a neutral periodic film of Hf10O20 with 14 Å of vacuum and a dipole correction. It was cut from the crystal's r²SCAN+rVV10 structure (indexed on a cell of 5.087, 5.183 and 5.249 Å at 90.0°, 99.3° and 90.0°), with a face of 5.087 × 7.377 Å at 83.4°. Energies are on a 3×1 k-mesh that is shifted off Γ. Levels are on a 2×2 one with Γ, which can miss a band's edge, and so are HSE06's energies, as differences from r²SCAN+rVV10's. One-shot HSE06 is HSE06's energy and levels on r²SCAN+rVV10's orbitals, without self-consistency. There is no vibrational energy, substrate or electrode. The learned potential PET-MAD, with an electrostatic term of ours, relaxed 474 arrangements of a face on 1 cut between the layers of cations, with the inside held, and then 19 whole films. It also relaxed 2 starts made from the forms that like films take at another thickness or strain, in a smaller cell or in a like compound. With steps from PET-MAD, r²SCAN+rVV10 relaxed 2 structures, and this is the lowest that keeps the phase. The others ended +0.09 eV from it. No larger cell was searched, and no other phase unless this film or a like one fell into it. Every atom was free, with no symmetry. The other functionals' values are single points on that structure and on its crystal's. By our own marks, a film keeps its phase if at most a twentieth of its middle layers' bonds break, as few are new, and as vectors they lie within 0.42 Å of the crystal's on average. A bond that moves by over 1.2 Å counts as broken.", "known_errors": ["r²SCAN+rVV10's bare surface energies, as means over Wulff shapes, against 17 measured on oxides, nearly all by calorimetry on powders: 28% off on average (our mark is 25%), and 7 are too large in size; the changes between them are 79% off (mark 50%), and 37 of 49 go the right way. This missed our marks. The measurements disagree too: monoclinic ZrO2 has 3.45 J/m² by its heat of solution (Radha et al., 2009), and 1.93 by that of adsorbing water (Drazin and Castro, 2015).", "r²SCAN+rVV10's shifts of the outer atoms, against 18 from diffraction on TiO2, Al2O3, MgO and ZnO: 64% off on average (our mark is 40%), and 12 are too large in size; 16 of 18 have the right sign. This missed our marks.", "The crystals' ionisation energies in HSE06, one-shot or self-consistent, against 9 from photoemission on oxides and GaN: 7% off on average (our mark is 10%), and 3 are too large in size; the changes between them are 71% off (mark 50%), and 24 of 27 go the right way. This missed our marks.", "A search with twice the effort, from another seed, found a lower form, by over 0.02 J/m², in 0 of 40 bare films that keep their phase. The largest gain was 0.00 J/m², or 0% of their mean surface energy.", "The records give the forms so found, but a film with no such start may have missed as much.", "In PBEsol, Quantum ESPRESSO's energies for each area differ from VASP's by 1.1% on average, in 82 of our bare films.", "On average over the 348 of our bare HfO2 films that had both, one-shot HSE06 differs from self-consistent HSE06 by 0.3% in the energy for each area, +0.05 eV (+0.6%) in the ionisation energy and +0.13 eV (+2.5%) in the gap.", "Another code, our DFT code, with its own PAW files, puts the polar, antipolar and tetragonal crystals' r²SCAN+rVV10 energies over the monoclinic's within 2.1 meV per cation of VASP's, and within 3.5%."], "thickness_at_the_crystal's_density_nm": 0.92, "r²SCAN+rVV10_phase": "Of the 39 bonds that its middle has as cut, it has broken 0, and it has made 0 new. As vectors they lie 0.10 Å from the crystal's. The coordination there is 6.8. So it keeps its phase.", "energies": {"about": "The film's energy over that of its crystal, for the area of its two faces, so it's their mean.", "surface_energy_J_per_m2": {"r²SCAN+rVV10": 2.152, "r²SCAN": 1.909, "PBEsol": 1.795, "LDA": 2.037, "one-shot HSE06": 1.764, "HSE06": 1.759, "spread_as_percent_of_the_main_value": 18}, "the_compound's_usual_phase": "monoclinic (P2₁/c)", "the_film's_energy_over_that_phase's_crystal_meV_per_cation": {"r²SCAN+rVV10": 1001.2, "r²SCAN": 888.3, "PBEsol": 835.2, "LDA": 947.8, "one-shot HSE06": 820.7, "HSE06": 818.4}}, "r²SCAN+rVV10_stress": {"about": "The film's stress beyond its crystal's, as the mean of its two faces. It's positive where a face would shrink, and x is along the cell's first axis.", "surface_stress_N_per_m": {"xx": -0.58, "yy": 4.2, "xy": 0.14}}, "levels_eV": {"the_top's_vacuum_over_the_bottom's": {"r²SCAN+rVV10": -0.58, "r²SCAN": -0.59, "PBEsol": -0.56, "LDA": -0.55, "HSE06": -0.62}, "about_the_edges": "Against the vacuum beside each face. The film's own edges are its last filled and first empty levels, wherever in the film they lie. The crystal's edges are those of the bulk, placed by the mean potential at the middle layers' cations, so they leave out surface states and confinement.", "the_film's_own_edges": {"r²SCAN+rVV10": {"top": {"ionisation_energy": 5.98, "electron_affinity": 1.86}, "bottom": {"ionisation_energy": 6.56, "electron_affinity": 2.44}, "gap": 4.12}, "one-shot HSE06": {"top": {"ionisation_energy": 6.76, "electron_affinity": 1.59}, "bottom": {"ionisation_energy": 7.34, "electron_affinity": 2.18}, "gap": 5.16}, "HSE06": {"top": {"ionisation_energy": 6.67, "electron_affinity": 1.66}, "bottom": {"ionisation_energy": 7.29, "electron_affinity": 2.28}, "gap": 5.01}}, "the_crystal's_edges": {"r²SCAN+rVV10": {"top": {"ionisation_energy": 6.43, "electron_affinity": 1.87}, "bottom": {"ionisation_energy": 7.01, "electron_affinity": 2.46}, "gap": 4.56}, "one-shot HSE06": {"top": {"ionisation_energy": 7.16, "electron_affinity": 1.41}, "bottom": {"ionisation_energy": 7.75, "electron_affinity": 1.99}, "gap": 5.75}, "HSE06": {"top": {"ionisation_energy": 7.09, "electron_affinity": 1.44}, "bottom": {"ionisation_energy": 7.71, "electron_affinity": 2.05}, "gap": 5.65}}}, "r²SCAN+rVV10_structure": {"about": "Coordinations are Hoppe's effective ones, with their weighted bond lengths. An anion's charge is Bader's, with its hydrogens'. A face's anions are those down to 1.2 Å under its outer layer of cations.", "space_group_within_0.05_A": "P1", "its_cut_leaves_two_like_faces": false, "the_crystal": {"coordination": 6.8, "bond_A": 2.125, "bader_charge_e": 2.65, "anions": ["4 O on 3 cations at 2.08 Å, -1.30 e", "4 O on 4 cations at 2.19 Å, -1.35 e"]}, "layers_of_cations_from_the_top": {"coordination": [5.3, 6.4, 6.8, 6.0, 4.6], "bond_A": [2.062, 2.119, 2.123, 2.1, 2.05], "bader_charge_e": [2.58, 2.64, 2.66, 2.64, 2.58]}, "spacings_between_them_A": [1.265, 2.258, 1.5, 2.078], "their_changes_from_the_crystal's_percent": [-17.0, 5.5, -1.5, -2.9], "each_face's_anions_and_any_foreign_ones_inside": {"top": ["1 O on 2 cations at 1.97 Å, -1.22 e", "4 O on 3 cations at 2.12 Å, -1.32 e"], "bottom": ["3 O on 2 cations at 2.03 Å, -1.29 e", "1 O on 3 cations at 2.11 Å, -1.28 e"]}, "cell_A": [[5.087, 0.0, 0.0], [0.849, 7.328, 0.0], [0.0, 0.0, 22.7]], "fractional_positions": {"O": "0.4214 0.4890 0.6912; 0.9973 0.1234 0.6847; 0.9145 0.6459 0.6774; 0.4090 0.8514 0.6456; 0.5692 0.1636 0.6344; 0.0816 0.3624 0.5989; 0.9697 0.8820 0.5917; 0.6080 0.5050 0.5869; 0.4876 0.9906 0.5293; 0.1159 0.6242 0.5235; 0.0129 0.1384 0.5143; 0.5095 0.3398 0.4805; 0.6600 0.6586 0.4762; 0.1646 0.8564 0.4360; 0.0480 0.3925 0.4335; 0.6848 0.9931 0.4218; 0.5437 0.4757 0.3688; 0.1941 0.1308 0.3669; 0.0046 0.6552 0.3413; 0.7885 0.1566 0.3088", "Hf": "0.7732 0.9176 0.6660; 0.7655 0.3828 0.6637; 0.2500 0.6160 0.6202; 0.2425 0.0887 0.5980; 0.8481 0.4200 0.5180; 0.8540 0.8701 0.5013; 0.3283 0.1278 0.4508; 0.3336 0.5833 0.4363; 0.9388 0.9416 0.3554; 0.9051 0.3856 0.3487"}}, "run_times": ["a crystal's r²SCAN+rVV10 relaxation in VASP, with steps from PET-MAD (12 atoms): 473 s on 16 vCPUs (AMD EPYC).", "a search of the faces with the learned potential PET-MAD, 2 runs (30 atoms): 121 to 306 s each on 16 vCPUs (AMD EPYC, Intel Xeon).", "a film's r²SCAN+rVV10 relaxation in VASP, with steps from PET-MAD, 2 runs (30 atoms): 328 to 345 s each on 16 vCPUs (AMD EPYC, Intel Xeon).", "relaxations with the learned potential PET-MAD (30 atoms): 23 s on 8 vCPUs (AMD EPYC).", "a film's single points in VASP, in r²SCAN+rVV10, r²SCAN, PBEsol and the LDA, with Bader's charges by critic2 (30 atoms): 328 s on 16 vCPUs (AMD EPYC).", "a film's one-shot HSE06 single point in VASP, after one in r²SCAN+rVV10 (30 atoms): 196 s on 16 vCPUs (Intel Xeon).", "a film's HSE06 single point in VASP, after one in r²SCAN+rVV10 (30 atoms): 1,435 s on 32 vCPUs (AMD EPYC).", "a crystal's single points in VASP, in r²SCAN+rVV10, r²SCAN, PBEsol and the LDA, with Bader's charges by critic2 (12 atoms): 224 s on 8 vCPUs (AMD EPYC).", "a crystal's one-shot HSE06 single point in VASP, after one in r²SCAN+rVV10, 2 runs (12 atoms): 135 to 172 s each on 8 vCPUs (AMD EPYC).", "a crystal's HSE06 single point in VASP, after one in r²SCAN+rVV10, 2 runs (12 atoms): 583 to 598 s each on 32 vCPUs (AMD EPYC).", "a crystal's single points in VASP, in r²SCAN+rVV10, r²SCAN, PBEsol and the LDA, with Bader's charges by critic2 (12 atoms): 176 s on 16 vCPUs (AMD EPYC)."]}